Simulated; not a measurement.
{"formula": "Ta5Nb3", "space_group": "P4/mmm", "property": "orbital make-up of the electronic states", "method": {"name": "r²SCAN, with Löwdin's projections of the states", "program": "our DFT code", "known_error": "In our tests on 61 crystals, our DFT code and VASP agreed within 0.05 eV on a centre and 1 point on a share nine times in ten, but another choice of orbitals often changes a share by 10 to 60% of itself, and typically moves a centre by 0.1 eV, or by 0.3 for an early metal's d and 0.7 for a metal's p."}, "notes": ["Our DFT code projects the states on free atoms' orbitals, made orthogonal by Löwdin's method, and our own script averages over energy, so counts and shares are approximate.", "A shell's centre is the mean energy of the middle 80% of its filled states, over all its element's atoms, and its marks are the means around their 10% and 90% points. Its count includes its share of the bonds, so a formally empty shell has one too.", "Energies are from the Fermi level, and states are counted down to −17 eV. A shell may have gaps between its marks, so its centre is a mean and needn't be a level. Weight in a distant band can pull a mark far out, and the centre too.", "Densities of states are of both spins, and are converged to about 5%, except beside narrow peaks and in dips. Those at the Fermi level are averaged over about 0.1 eV, so beside a steep edge they take in its tail.", "The rest of the states lies in shells that aren't named, such as most elements' outer s, or in no orbital, as between the atoms. Most metals' empty p shells aren't projected on, so their neighbours' counts and shares take in part of that weight.", "These states are calculated without spin–orbit coupling, which would split Ta 5d."], "structure": {"cell": {"a": 3.302, "c": 13.238}, "sites": [["Ta", "1a", 0, 0, 0], ["Ta", "2g", 0, 0, 0.2492], ["Ta", "2h", 0.5, 0.5, 0.3758], ["Nb", "1b", 0, 0, 0.5], ["Nb", "2h", 0.5, 0.5, 0.1251]], "relaxed_in": "r²SCAN", "starting_structure": "a calculated one from the Alexandria database"}, "values": {"filled_shells": {"Ta 5d": {"electrons_per_atom": 4.0, "centre_eV": -1.67, "lower_mark_eV": -3.6, "upper_mark_eV": -0.3}, "Nb 4d": {"electrons_per_atom": 4.3, "centre_eV": -1.69, "lower_mark_eV": -3.6, "upper_mark_eV": -0.3}}, "states_at_the_fermi_level_per_eV_per_atom": 1.31, "mean_states_per_eV_per_atom_in_ranges_from_the_fermi_level": {"−1.5 to 0 eV": 1.54, "−0.3 to 0 eV": 1.66, "0 to 0.3 eV": 1.15, "0 to 1.5 eV": 0.61}, "shares_at_the_fermi_level_percent": {"Ta 5d": 52, "Nb 4d": 33, "the rest": 15}, "states_at_the_fermi_level_per_eV_per_atom_of_its_element": {"Ta 5d": 1.08, "Nb 4d": 1.17}}, "ground_state": {"method": "r²SCAN", "program": "our DFT code", "energy_above_hull_meV_per_atom": 9, "magnetic_order": "none"}, "notes_on_the_results": {"notes": ["Within 1.5 eV of the Fermi level the density of states, per eV and atom and averaged over about 0.1 eV, is highest (2.15) at −1.45 eV. It stays above half of that from −1.68 to +0.23 eV, which reaches beyond those 1.5 eV. Within 1.5 eV of the Fermi level it is lowest (0.26) at +1.30 eV."]}, "run_times": {"this_property": ["Our DFT code, r²SCAN single point with density of states (8 atoms, 363 k-points, 2,000-point k-mesh for the density of states): 15 s on 16 vCPUs (AMD EPYC)."]}}